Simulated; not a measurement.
{"formula": "CaNiGe2O6", "space_group": "C2/c", "property": "electronic permittivity and Born charges", "method": {"name": "HSE06 perturbation theory, with the ions held, on the structure from r²SCAN+U (U = 2.4 eV on Ni), in its magnetic order", "program": "dft", "known_error": "In our tests of HSE06 on 15 magnetic insulators, beside four in which it gave no value or didn't finish, the electronic permittivity was typically 6% from the measured one, and no crystal's mean error was much over 10%, except in two compounds of Eu, whose values were 20 and 51% too high."}, "notes": ["The indices and the reflectance, at normal incidence, hold well below the gap and above the vibrations, and the polarisability is by Clausius and Mossotti's relation. A single permittivity is a mean over directions, and the single index and the reflectance follow from the mean electronic permittivity. The principal indices are listed lowest first, and the birefringence is their spread.", "Tensors have x along a and y in the plane of a and b, and a Born tensor is that of the atom at its site's listed position, with a row for each direction of the field. An element's sites are numbered in the structure's order.", "The structure's stability wasn't tested in HSE06.", "The remaining notes are on the crystal's structure and ground state.", "In our tests on oxides of divalent Mn or Ni, the gap in r²SCAN with a U was mostly too narrow, by up to 1.8 eV.", "r²SCAN+U can choose the wrong magnetic order, or give one to a crystal that really has none."], "caution": "Some of these results are doubtful; see the notes after them.", "structure": {"cell": {"a": 10.123, "b": 8.917, "c": 5.414, "beta": 105.36}, "sites": [["Ca", "4e", 0, 0.1973, 0.25], ["Ni", "4e", 0, 0.5877, 0.25], ["Ge", "8f", 0.2152, 0.0987, 0.7763], ["O", "8f", 0.108, 0.4098, 0.1328], ["O", "8f", 0.1371, 0.2645, 0.6587], ["O", "8f", 0.1402, 0.0299, 0.0183]], "relaxed_in": "r²SCAN+U (U = 2.4 eV on Ni)", "starting_structure": "a calculated one from the Materials Project"}, "values": {"electronic_permittivity": 3.39, "refractive_index": 1.84, "principal_refractive_indices": [1.825, 1.835, 1.866], "birefringence": 0.041, "reflectance_below_the_gap": 0.088, "electronic_polarisability_Å3_per_formula_unit": 12.5, "electronic_permittivity_tensor": [[3.41, 0, 0.08], [0, 3.37, 0], [0.08, 0, 3.41]], "born_charges_e": [{"site": "Ca", "mean": 2.47, "tensor": [[2.43, 0, 0.1], [0, 2.41, 0], [0.1, 0, 2.57]]}, {"site": "Ni", "mean": 2.2, "tensor": [[2.27, 0, 0.04], [0, 2.24, 0], [0.03, 0, 2.1]]}, {"site": "Ge", "mean": 3.33, "tensor": [[3.18, -0.3, 0.02], [0.13, 3.27, -0.16], [0.02, 0.04, 3.55]]}, {"site": "O1", "mean": -1.85, "tensor": [[-2.17, 0.18, -0.23], [0.09, -1.67, -0.05], [-0.25, -0.01, -1.72]]}, {"site": "O2", "mean": -1.83, "tensor": [[-1.72, 0.51, -0.16], [0.47, -2.05, 0.16], [-0.13, 0, -1.73]]}, {"site": "O3", "mean": -1.99, "tensor": [[-1.64, -0.16, 0.31], [-0.1, -1.88, 0.57], [0.3, 0.66, -2.43]]}]}, "ground_state": {"method": "r²SCAN+U", "program": "dft", "energy_above_hull_meV_per_atom": 6, "magnetic_order": "antiferromagnetic"}, "notes_on_the_results": {"notes": ["Those differ slightly, which adds to the error of any difference between the runs, and can by itself fail a check.", "The field's k-mesh was a little too coarse. So HSE06's response is corrected by half of the change that PBEsol+U shows from that mesh to a converged one, since HSE06's electronic permittivity changed by about that share in our tests. Uncorrected, the mean electronic permittivity is 3.37."]}, "run_times": {"this_property": ["HSE06 single point (40 atoms, 6 k-points, spin-polarised): 34 s on 16 vCPUs (AMD EPYC).", "HSE06 DFPT permittivity and Born charges with their ground state (40 atoms, 6 k-points, spin-polarised): 35 min on 32 vCPUs (AMD EPYC).", "PBEsol+U single point (40 atoms, 24 k-points, spin-polarised): 17 s on 4 vCPUs (AMD EPYC 9R45).", "PBEsol+U single point (40 atoms, 84 k-points, spin-polarised): 22 s on 16 vCPUs (AMD EPYC).", "PBEsol+U single point with band energies, 2 runs (40 atoms, 84 k-points, spin-polarised): 27 s (bands at 15 k-points) and 53 s (bands at 58 k-points) on 16 vCPUs (AMD EPYC).", "PBEsol+U DFPT permittivity and Born charges with their ground state (40 atoms, 6 k-points, spin-polarised): 3.7 min on 16 vCPUs (AMD EPYC).", "PBEsol+U DFPT permittivity and Born charges with their ground state (40 atoms, 45 k-points, further k-points of its own for the field's response, spin-polarised): 2.2 min on 16 vCPUs (AMD EPYC).", "Together these used 21 vCPU-hours."]}}